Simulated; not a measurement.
{"formula": "Ga4SnSb2Se", "space_group": "I-42m", "property": "point defect", "of": {"defect": "O on Sb's site"}, "method": {"name": "r²SCAN+rVV10 supercell at one k-point, searched from several starting structures in PBEsol, corrected for its size, and set against HSE06's band edges", "program": "VASP 6.6.1, with our DFT code for the band edges and the permittivity, and pydefect 0.10.1 for the correction", "known_error": "Twenty donors' levels were 0.15 eV from measured ones on average, but the seven deeper than 0.1 eV were 0.4 off and the worst 1.4; formation energies were 0.5 eV off for Schottky and Frenkel pairs, nearly all in halides, and a like calculation of neutral oxygen vacancies was 0.8 eV off."}, "notes": ["O₂ is taken as no richer than at 1000 K and 1 bar, and all else is at 0 K.", "Only the nearest neighbours are listed, so longer bonds may be left out.", "The remaining notes are on the crystal's structure and ground state.", "The ground state's two gaps alone don't show whether spin–orbit coupling has inverted the bands.", "With spin–orbit coupling a gap in r²SCAN+rVV10 is usually too narrow, unless the bands are inverted, so it needn't be nearer the real one than the gap without."], "caution": "Some of these results are doubtful; see the notes after them.", "values": {"host_band_gap_eV": 0.67, "stable_charges": [1, -1], "transition_levels": [{"charges": "+1/-1", "above_valence_band_eV": 0.15, "below_conduction_band_eV": 0.52}], "formation_energy_with_fermi_level_at_valence_band_top_eV": {"+1": 1.95, "-1": 2.25}, "formation_energy_with_fermi_level_in_mid_gap_eV": 1.92, "growth_for_these_energies": {"favours_the_defect": "most", "chemical_potentials_from_elements_at_0_K_eV": {"O": -3.59, "Sb": -0.41}, "in_equilibrium_with": ["the phases into which the crystal would decompose, in its place", "solid GaSb from the Materials Project", "solid GaO from our own calculations"]}}, "structure": {"cell": {"a": 6.032, "c": 12.081}, "sites": [["Ga", "8i", 0.2473, 0.2473, 0.3778], ["Sn", "2a", 0, 0, 0], ["Sb", "4d", 0, 0.5, 0.25], ["Se", "2b", 0, 0, 0.5]], "relaxed_in": "r²SCAN+rVV10", "starting_structure": "a calculated one from the Alexandria database"}, "ground_state": {"method": "r²SCAN+rVV10", "program": "our DFT code", "energy_above_hull_meV_per_atom": 47, "magnetic_order": "none"}, "notes_on_the_results": {"notes": ["Charges from +1 to −1 were calculated, in a supercell of 48 atoms whose images lie 11.3 Å apart. There, at one mean-value k-point, away from Γ, VASP relaxed 14 defect structures with PBEsol, and then, with r²SCAN+rVV10, the best at each charge that the defect held. A relaxation stops, often at its first step in the second functional, once it is predicted to gain under 4 meV more in the first or 8 meV in the second, and that gain is counted. One that runs out of steps may have up to 50 meV left. The size correction (after Kumagai and Oba) uses a static permittivity of 16.0 to 17.5 by axis, from our DFT code's perturbation theory with r²SCAN. That functional gives this crystal a direct gap of only 0.35 eV, so the permittivity is a rough one, from a coarse k-mesh that avoids the points of high symmetry.", "Aligned by the mean electrostatic potential, HSE06's valence-band top lies 0.12 eV below r²SCAN+rVV10's, and its conduction-band bottom 0.22 eV above r²SCAN+rVV10's, whose gap is 0.34 eV with the supercell's settings. These values leave out spin–orbit coupling, which narrows the ground state's gap by 0.12 eV. Unless it is said below, a deep level stays put while those edges move, so its depth changes by that edge's shift.", "The level (+1/−1) takes more than one electron at once (negative U), and there the charge 0 lies 0.13 eV higher by a hydrogen-like estimate.", "At a charge of +1, it has 3 Ga at 2.00 Å, where Sb had 4 Ga at 2.63 Å (of which 1 Ga is now 3.76 Å away), and lies 0.6 Å off the site. At a charge of −1, it has 3 Ga at 1.95 to 2.02 Å, where Sb had 4 Ga at 2.63 Å (of which 1 Ga is now 3.22 Å away), and lies 0.8 Å off the site, and one Ga atom has moved 1.6 Å towards the defect's site.", "These energies put the crystal 47 meV per atom above its competing phases of other formulas, so it is taken as level with them, which narrows the chemical potentials' range or fixes them.", "The remaining notes are on the crystal's structure and ground state.", "In r²SCAN+rVV10, a gap as narrow as this crystal's is often half the real one, or less."]}, "run_times": {"this_property": ["Our DFT code, r²SCAN single point, 2 runs (8 atoms): 7 s (75 k-points) and 12 s (200 k-points) on 4 vCPUs (AMD EPYC).", "Our DFT code, r²SCAN single point with band energies, 4 runs (8 atoms, 5×5×5 k-mesh): from 6 s (bands at 4 k-points) to 19 s (bands at 70 k-points) on 4 vCPUs, summing to 44 s.", "Our DFT code, HSE06 single point with band energies (8 atoms, 75 k-points, bands at 2 k-points): 41 s on 16 vCPUs (AMD EPYC).", "Our DFT code, r²SCAN DFPT permittivity and Born charges with their ground state (8 atoms, 75 k-points): 9.6 min on 4 vCPUs (AMD EPYC 9R45).", "Our DFT code, r²SCAN DFPT Γ-point phonons with their ground state (8 atoms, 75 k-points): 12 min on 16 vCPUs (AMD EPYC).", "pydefect, finite-size charge corrections, 12 runs: 2 to 3 s each on 4 vCPUs, summing to 25 s.", "Its runs, timed or not, include those on the perfect crystal, and any on an element, but not those behind its hull of competing phases."]}}